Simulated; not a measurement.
{"formula": "CrP4O11", "space_group": "P-1", "property": "orbital make-up of the electronic states", "method": {"name": "r²SCAN+U (U = 1 eV on Cr), with Löwdin's projections of the states", "program": "our DFT code", "known_error": "In our tests on eleven compounds of Cr to Ni, VASP's U, which acts on other orbitals than our DFT code's, gave the d states 1 to 9 points more of the valence edge, in one made the lowest empty state another band's, and moved the d states' centre up by up to 0.4 eV and the anion's p down by up to 0.6 in the five where those were compared, while another choice of orbitals often changes a share by 10 to 60% of itself."}, "notes": ["Our DFT code projects the states on free atoms' orbitals, made orthogonal by Löwdin's method, and our own script averages over energy, so counts and shares are approximate.", "A shell's centre is the mean energy of the middle 80% of its filled states, over all its element's atoms, and its marks are the means around their 10% and 90% points. Its count includes its share of the bonds, so a formally empty shell has one too.", "Energies are from the valence-band top, and states are counted down to −12 eV. A shell may have gaps between its marks, so its centre is a mean and needn't be a level. Weight in a distant band can pull a mark far out, and the centre too.", "The U lowers the filled states of the shell that it acts on and raises the empty ones, so these figures depend on its size.", "The shares of the highest filled and the lowest empty state are means over any states that are degenerate with them. Those within 0.3 eV can differ, since a flatter band nearby can outweigh that state.", "The rest of the states lies in shells that aren't named, such as most elements' outer s, or in no orbital, as between the atoms. Most metals' empty p shells aren't projected on, so their neighbours' counts and shares take in part of that weight.", "The remaining notes are on the crystal's structure and ground state.", "In our tests on oxides, the gap in r²SCAN with a U missed measured ones by 0.5 eV on average, and was about as often too wide as too narrow.", "r²SCAN+U can choose the wrong magnetic order, or give one to a crystal that really has none."], "caution": "Some of these results are doubtful; see the notes after them.", "values": {"filled_shells": {"Cr 3d": {"electrons_per_atom": 4.3, "centre_eV": -1.64, "lower_mark_eV": -6.4, "upper_mark_eV": -0.1}, "P 3p": {"electrons_per_atom": 0.8, "centre_eV": -7.75, "lower_mark_eV": -10.6, "upper_mark_eV": -4.8}, "O 2p": {"electrons_per_atom": 4.5, "centre_eV": -6.32, "lower_mark_eV": -9.1, "upper_mark_eV": -4.2}}, "shares_within_0.3_eV_of_the_valence_band_top_percent": {"Cr 3d": 81, "O 2p": 9, "P 3p": 1, "the rest": 9}, "shares_within_0.3_eV_of_the_conduction_band_bottom_percent": {"Cr 3d": 75, "O 2p": 9, "P 3p": 3, "the rest": 14}, "shares_of_the_highest_filled_state_percent": {"Cr 3d": 81, "O 2p": 9, "P 3p": 1, "the rest": 9}, "shares_of_the_lowest_empty_state_percent": {"Cr 3d": 74, "O 2p": 8, "P 3p": 2, "the rest": 16}, "other_spins_edge_below_the_valence_band_top_eV": 3.87, "other_spins_edge_above_the_conduction_band_bottom_eV": 0.36, "top_and_bottom_have_opposite_spins": false}, "structure": {"cell": {"a": 9.39, "b": 9.468, "c": 10.768, "alpha": 69.35, "beta": 70.69, "gamma": 89.19}, "sites": [["Cr", "2i", 0.2291, 0.2698, 0.499], ["Cr", "2i", 0.2562, 0.7716, 0.9865], ["P", "2i", 0.092, 0.4419, 0.2461], ["P", "2i", 0.1012, 0.9018, 0.2426], ["P", "2i", 0.0983, 0.2272, 0.097], ["P", "2i", 0.2325, 0.5814, 0.6193], ["P", "2i", 0.2598, 0.9105, 0.4399], ["P", "2i", 0.4144, 0.1002, 0.7176], ["P", "2i", 0.4185, 0.2375, 0.9297], ["P", "2i", 0.4411, 0.5757, 0.7771], ["O", "2i", 0.0375, 0.7523, 0.9401], ["O", "2i", 0.051, 0.1851, 0.6867], ["O", "2i", 0.0938, 0.0792, 0.2249], ["O", "2i", 0.0815, 0.3385, 0.3896], ["O", "2i", 0.0811, 0.5392, 0.7526], ["O", "2i", 0.1528, 0.3557, 0.1362], ["O", "2i", 0.1832, 0.592, 0.1762], ["O", "2i", 0.1947, 0.8501, 0.3497], ["O", "2i", 0.1834, 0.0256, 0.4886], ["O", "2i", 0.1995, 0.904, 0.1025], ["O", "2i", 0.2354, 0.5221, 0.511], ["O", "2i", 0.2397, 0.2316, 0.9635], ["O", "2i", 0.2611, 0.7613, 0.5674], ["O", "2i", 0.3018, 0.9674, 0.8129], ["O", "2i", 0.3284, 0.6311, 0.8765], ["O", "2i", 0.3577, 0.526, 0.686], ["O", "2i", 0.381, 0.2221, 0.6032], ["O", "2i", 0.4113, 0.3335, 0.3157], ["O", "2i", 0.4317, 0.9644, 0.3503], ["O", "2i", 0.478, 0.4108, 0.863], ["O", "2i", 0.4745, 0.1822, 0.8031], ["O", "2i", 0.4664, 0.1585, 0.0494]], "relaxed_in": "r²SCAN+U (U = 1 eV on Cr)", "starting_structure": "a calculated one from the Materials Project"}, "ground_state": {"method": "r²SCAN+U", "program": "our DFT code", "energy_above_hull_meV_per_atom": 67, "magnetic_order": "ferromagnetic", "kind_of_order_is_decided_in_this_method": false}, "notes_on_the_results": {"notes": ["What a shell has below the lowest energy that is counted, as in the 2s bands of N, O and F, is left out, so its count can be short. That limit may run through a band here, so the marks and centres of P 3p may depend on it.", "The remaining notes are on the crystal's structure and ground state.", "The magnetic order is undecided, since the lowest states are too close to rank with confidence.", "The electrons with a U may settle in several states, and this is the lowest that a search found in this cell."]}, "run_times": {"this_property": ["Our DFT code, r²SCAN+U single point with density of states (64 atoms, 3×3×3 k-mesh, 294-point k-mesh for the density of states, spin-polarised): 21 min on 16 vCPUs (Intel Xeon)."]}}